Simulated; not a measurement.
{"material": "rutile TiO₂ with 1 Si for Ti in 8 formula units, as a (101) film clamped to the lattice of SnO₂", "wanted": "its permittivity, soft modes and gap, as a capacitor's dielectric", "series": ["rutile TiO₂ with 1 M for Ti in 8 formula units, as a (101) film clamped to the lattice of SnO₂: M changes", "rutile TiO₂ with 1 Si for Ti in 8 formula units, as a (hkl) film clamped to the lattice of SnO₂: the film's plane changes", "rutile TiO₂ with 1 Si for Ti in 8 formula units, as a (101) film clamped to the lattice of an electrode: the electrode changes"], "method": "Plane-wave PAW DFT in VASP 6.6.1 (a patched build, r10), at 0 K and without spin, in a neutral periodic cell, Ti₇SiO₁₆. It has a cutoff of 600 eV, mostly the GW potentials, a correction for Pulay stress, and 16 k-points, moved a quarter of a step off Γ. The learned potential PET-MAD searched for distortions from 33 shaken starts, and PBEsol relaxed its lowest 3 minima and went on from the lowest. Each functional relaxed the atoms and the lattice itself, and went on downhill wherever a vibration at Γ was unstable, alone or with a strain, whose stiffness was taken from the learned potential. So only distortions with this cell's period were tried. The film is a bulk cell with no surfaces, which can stretch and shear out of its plane. Its strain is counted from the stress-free cell's lattice in the same functional, with the shear that its dopants' order gives it, and is positive in tension. The electrode gives only its lattice, which is relaxed in that functional without spin. The misfit is between the two crystals' lattices, each averaged to its ideal phase's symmetry. Force constants are by central differences: along all 69 directions in PBEsol, and along the soft and polar ones (13 in r²SCAN+rVV10 and 12 in the LDA) in the others, with PBEsol's between the rest. Optical permittivities and Born charges are by perturbation theory, which VASP doesn't have for meta-GGAs. So each permittivity that is labelled r²SCAN+rVV10 has that functional's structure and forces, but PBEsol's optical part and Born charges on that structure. For fields of 1 MV/cm, the atoms are relaxed at fixed strain under the field's forces on their zero-field Born charges, with the symmetry that the field leaves. Gaps are on a finer mesh through Γ. A hybrid's is for the r²SCAN+rVV10 structure, as PBEsol's gap there plus the hybrid's change from it on a coarse mesh. The dielectric-dependent hybrid is PBE0 with its share of exact exchange set to 1 over PBEsol's mean optical permittivity there.", "definitions": "Permittivities are relative and at fixed strain, for one domain with classical ions at 0 K, and have no part from moving walls, hopping defects or carriers. a, b and c are the conventional axes of the ideal rutile structure, as this cell deforms them. Where it shears them, values along a, b and c are along the three perpendicular directions that lie nearest to them. A mean is a third of the trace. A numerical range is for every force constant being 0.1 eV/Å² stiffer or softer, and a permittivity is given as over a value where a direction that carries a dipole is too flat to resolve. The permittivity between two fields is the change in electric displacement over the change in field, each applied to the relaxed cell. An axis's soft mode is the lowest transverse vibration that gives at least a tenth of the ions' permittivity along it, or else the one that gives most. Where several give about a tenth, a slight change in the forces can change which that is. Even with no strain, a film's plane can split equal vibrations, and so their share. A negative frequency is an imaginary one. A polar distortion is one that allows a polarisation which the ions on their ideal sites wouldn't, and may be only a dopant's off-centring. Shifts are from the nearest ideal sites, less the anions' mean shift. Their polarisation has no part from the electrons, and includes that of the atoms that move around a dopant or vacancy, which isn't ferroelectricity. Space groups hold within 0.012 Å, and coordinations are Hoppe's effective ones. A cell's framework is the bonds of the cations on Ti's sites, up to 1.3 times each one's mean length. The cell counts as its phase while it keeps most of the ideal framework's bonds, gains few others, and keeps roughly its shape, so it may be tilted, distorted, or rebuilt around a dopant.", "known_errors": ["Against measurements, where the first method is judged by marks that were set beforehand. In these checks alone, a cell with any polar distortion counts as having a 1/ε of 0, since none of the measured crystals is ferroelectric.", "1/ε of rutile, anatase, SnO₂ and GeO₂ at room temperature, in r²SCAN+rVV10, PBEsol and the LDA: 7 values are off by a mean 27%, 31% and 21%, or with signs −23%, −31% and −19% (mark 20%). That misses.", "1/ε of rutile, titanates and BaZrO₃ under 50 K, in r²SCAN+rVV10, PBEsol and the LDA: 6 values are off by a mean 32%, 49% and 31%, or with signs −27%, −49% and −2.7% (mark 20%). That misses.", "1/ε between undoped oxides or their axes, in r²SCAN+rVV10, PBEsol and the LDA: 20 changes are off by 23%, 24% and 26% of their mean size (mark 50%); the sign is right in 20, 20 and 20 of 20 (mark 80%). That passes. Scored again afterwards, with each polar cell's own permittivity: 20 changes are off by 24%, 26% and 26% of their mean size; the sign is right in 20, 19 and 20 of 20.", "1/ε with doping or alloying, in rutile, perovskites and MgO, where Al in rutile has only a sign, in r²SCAN+rVV10, PBEsol and the LDA: 7 changes are off by 132%, 122% and 136% of their mean size (mark 50%); the sign is right in 8, 5 and 7 of 10 (mark 80%). That misses. Scored again afterwards, with each polar cell's own permittivity: 7 changes are off by 62%, 72% and 63% of their mean size; the sign is right in 8, 6 and 7 of 10.", "Anatase's soft mode under strain, with no measurement on strained rutile, in r²SCAN+rVV10, PBEsol and the LDA: 3 changes are off by 113%, 121% and 62% of their mean size (mark 50%); the sign is right in 3, 3 and 3 of 3 (mark 100%). That misses.", "SrTiO₃'s permittivity between ±1 MV/cm at room temperature, from a fit that is probably extrapolated, and which of two directions in rutile a field lowers more, in r²SCAN+rVV10, PBEsol and the LDA: 1 value is off by 39%, 54% and 17%, or with signs 39%, 54% and 17% (mark 30%); the sign is right in 1, 1 and 1 of 1 (mark 100%). That misses.", "Undoped oxides' soft modes at room temperature, in r²SCAN+rVV10, PBEsol and the LDA: 11 values are off by a mean 17%, 27% and 15%, or with signs −14%, −27% and −9% (mark 15%). That misses.", "Lattice constants from rutile to RuO₂, IrO₂ and SnO₂, in r²SCAN+rVV10, PBEsol and the LDA: 6 changes are off by 10%, 17% and 16% of their mean size (mark 20%); the sign is right in 6, 6 and 6 of 6 (mark 100%). That passes.", "Undoped oxides' lattice constants at room temperature, in r²SCAN+rVV10, PBEsol and the LDA: 12 values are off by a mean 0.2%, 0.3% and 1.2%, or with signs −0.2%, −0.3% and −1.2% (mark 0.5%). That passes.", "Undoped oxides' optical permittivity, which for the first method is PBEsol's on its structure, in r²SCAN+rVV10, PBEsol and the LDA: 7 values are off by a mean 15%, 16% and 15%, or with signs 15%, 16% and 15% (mark 10%). That misses.", "Undoped oxides' gaps, mostly optical ones, in HSE06, the dielectric-dependent hybrid, r²SCAN+rVV10, PBEsol and the LDA: 18 values are off by a mean 8%, 6%, 29%, 42% and 40%, or with signs −2.6%, 3.0%, −29%, −42% and −40% (mark 10%); 11 changes are off by 38%, 20%, 38%, 48% and 43% of their mean size (mark 50%); the sign is right in 10, 11, 10, 9 and 10 of 11 (mark 80%). That passes.", "Undoped rutile TiO₂ is much too soft here. Its permittivity in r²SCAN+rVV10 is about 270 along a and 440 along c, against a measured 90 and 167 at room temperature, and 115 and 251 at 4 K (Samara and Peercy). So it probably turns polar too readily with strain or dopants. In PBEsol even the stress-free crystal distorts, by its vibration at (½, ½, ¼), which the real one doesn't.", "A ferroelectric cell's permittivity is that of one frozen domain. So a dopant or strain that makes it more polar can lower it here, and yet raise it at room temperature, by bringing the Curie point nearer. No such permittivity has a check against measurements.", "A finer k-mesh moved a soft mode's force constant by up to 0.1 eV/Å² in rutile, anatase and SrTiO₃, which is about 3% of a permittivity of 100, and 30% of one of 1,000. Equivalent axes can differ by as much. Four cases were repeated whole on finer meshes, which moved their gaps by under 1%.", "In the first 63 repeats in Quantum ESPRESSO, with other potentials, PBEsol's 1/ε differed by a median 3%. Soft crystals differed more: KTaO₃'s permittivity was about 330 here and 2,500 there, and BaO's 109 and 75.", "A doped cell is one arrangement, and not an average over them. So the arrangement, and the cell's shape, can decide the sign of a change, and of a trend with the share.", "The learned potential slightly favours polar forms. Of the first 135 cells that were searched again from another seed, two ended lower, by 1 and 4 meV per formula unit. "], "doubts": ["Some of these results are doubtful; see the notes after them."], "static_permittivity_normal_to_the_film": {"r²SCAN+rVV10": 54.4, "PBEsol": 51.6, "LDA": 55.8}, "static_permittivity_along_a_b_c": {"r²SCAN+rVV10": [80.5, 83.3, 81.3], "PBEsol": [62.4, 65.1, 75.7], "LDA": [76.7, 72.1, 88.8]}, "mean_static_permittivity": {"r²SCAN+rVV10": 81.7, "PBEsol": 67.7, "LDA": 79.2}, "principal_static_permittivities": {"r²SCAN+rVV10": [50.9, 80.3, 114], "PBEsol": [45.0, 65.3, 92.9], "LDA": [48.6, 68.4, 121]}, "optical_permittivity_along_a_b_c": {"PBEsol on the r²SCAN+rVV10 structure": [5.75, 5.71, 7.56], "PBEsol": [5.58, 5.53, 7.41], "LDA": [5.81, 5.77, 7.63]}, "normal to the film": {"static_permittivity's_numerical_range": {"r²SCAN+rVV10": [53.4, 55.4], "PBEsol": [50.6, 52.6], "LDA": [54.8, 57.0]}, "permittivity_between_fields_of_±1_MV_per_cm": {"r²SCAN+rVV10": 54.6, "PBEsol": 51.5, "LDA": 55.6}, "polarisation_gained_in_each_field_uC_per_cm2": {"r²SCAN+rVV10": [4.71, 4.78], "PBEsol": [4.47, 4.47], "LDA": [4.81, 4.86]}, "energy_stored_in_each_field_J_per_cm3": {"r²SCAN+rVV10": [2.35, 2.4], "PBEsol": [2.23, 2.22], "LDA": [2.38, 2.41]}}, "soft_mode_along_a_b_c_per_cm": {"r²SCAN+rVV10": [91, 59, 114], "PBEsol": [70, 70, 124], "LDA": [93, 67, 116]}, "its_share_of_the_ions'_permittivity": {"r²SCAN+rVV10": [0.26, 0.38, 0.19], "PBEsol": [0.22, 0.46, 0.14], "LDA": [0.24, 0.28, 0.26]}, "the_cell's_lowest_and_highest_optical_vibration_per_cm": {"PBEsol": [70, 816]}, "gap_eV": {"r²SCAN+rVV10": 2.53, "PBEsol": 2.25, "LDA": 2.13, "HSE06": 3.72, "dielectric-dependent hybrid": 3.61}, "dielectric-dependent_hybrid's_share_of_exact_exchange": 0.158, "space_group": {"r²SCAN+rVV10": "P1, with a polar distortion", "PBEsol": "P1, with a polar distortion", "LDA": "P1, with a polar distortion"}, "a_b_c_A": {"r²SCAN+rVV10": [4.762, 4.747, 2.886], "PBEsol": [4.797, 4.769, 2.875], "LDA": [4.731, 4.724, 2.859]}, "angles_deg": {"r²SCAN+rVV10": [90.3, 93.6, 90.0], "PBEsol": [90.3, 93.6, 89.9], "LDA": [90.3, 94.1, 90.1]}, "volume_per_formula_unit_A3": {"r²SCAN+rVV10": 32.56, "PBEsol": 32.82, "LDA": 31.87}, "mean_polar_shift_of_Ti_along_a_b_c_A": {"r²SCAN+rVV10": [0.029, -0.005, 0.0], "PBEsol": [0.035, -0.008, -0.003], "LDA": [0.027, -0.008, 0.001]}, "polarisation_of_the_ions'_shifts_by_formal_charges_uC_per_cm2": {"r²SCAN+rVV10": 4.9, "PBEsol": 4.3, "LDA": 4.2}, "as_a_film": {"normal_along_a_b_c": [0.53, 0.0, 0.85], "electrode's_a_c_A": {"r²SCAN+rVV10": [4.747, 3.201], "PBEsol": [4.769, 3.211], "LDA": [4.724, 3.192]}, "strain_of_a_c_that_sets_the_plane_percent": {"r²SCAN+rVV10": [4.58, 9.58], "PBEsol": [4.8, 10.23], "LDA": [4.84, 10.27]}, "mean_stress_in_the_plane_GPa": {"r²SCAN+rVV10": 10.4, "PBEsol": 9.1, "LDA": 11.8}, "energy_over_the_stress-free_cell_meV_per_formula_unit": {"r²SCAN+rVV10": 132.2, "PBEsol": 129.3, "LDA": 162.2}}, "what_explains_them_in_r²SCAN+rVV10": {"by_element": {"Ti": {"mean_bond_A": 1.937, "shortest_bond_A": 1.818, "coordination": 5.1, "largest_shift_A": 0.28, "mean_PBEsol_born_charge_along_a_b_c_e": [4.98, 4.93, 7.04]}, "Si": {"mean_bond_A": 1.746, "shortest_bond_A": 1.695, "coordination": 5.0, "largest_shift_A": 0.33, "mean_PBEsol_born_charge_along_a_b_c_e": [4.1, 4.3, 5.56]}, "O": {"largest_shift_A": 0.28, "mean_PBEsol_born_charge_along_a_b_c_e": [-2.44, -2.42, -3.43]}}, "framework's_bonds": {"ideal": 48, "lost": 3, "new": 0}, "valence_edge": {"over_the_mean_potential_at_the_oxygen_cores_eV": 122.61, "elements'_shares": {"O": 0.95, "Ti": 0.05}}, "conduction_edge": {"over_the_mean_potential_at_the_oxygen_cores_eV": 125.14, "elements'_shares": {"Ti": 0.95}}}, "changes": {"from": "rutile TiO₂ with 1 Si for Ti in 8 formula units, stress-free", "1000 over the mean static permittivity": {"r²SCAN+rVV10": 1.8, "PBEsol": 5.6, "LDA": 2.0, "methods_agree_on_the_sign": "yes"}, "the gap, in eV": {"r²SCAN+rVV10": 0.31, "PBEsol": 0.39, "LDA": 0.32, "HSE06": 0.29, "dielectric-dependent hybrid": 0.47, "methods_agree_on_the_sign": "yes"}}, "r²SCAN+rVV10_structure": {"cell_A": [[4.761, 4.735, -0.308], [4.743, -4.76, -0.315], [-4.767, 0.051, -5.46]], "fractional_positions": {"Ti": "0.3980 0.8612 0.7472; 0.8501 0.3931 0.7530; 0.2335 0.2363 0.5009; 0.6323 0.1490 0.2516; 0.0257 0.9961 0.9969; 0.7856 0.7627 0.4937; 0.4618 0.5085 0.0062", "Si": "0.1240 0.5767 0.2502", "O": "0.3738 0.1899 0.7584; 0.3749 0.5739 0.7558; 0.0523 0.7295 0.4732; 0.4009 0.7264 0.4672; 0.1260 0.3238 0.2481; 0.1256 0.9518 0.2560; 0.1945 0.5096 0.0244; 0.8751 0.0613 0.7385; 0.8778 0.6845 0.7523; 0.5600 0.2577 0.5083; 0.9396 0.2543 0.5004; 0.6271 0.4313 0.2525; 0.3073 0.0012 0.9982; 0.6878 0.9973 0.9913; 0.6206 0.8145 0.2447; 0.8457 0.5095 0.0309"}}, "notes_on_the_results": {"doubts": ["In r²SCAN+rVV10, PBEsol and the LDA the cell is polar, so its permittivity may be a frozen ferroelectric's, and far from that at room temperature."]}, "run_times": ["a search with the learned potential PET-MAD, 3 runs (12 to 24 atoms): 35 to 150 s each on 16 vCPUs (AMD EPYC, Intel Xeon).", "PBEsol relaxation in VASP, 8 runs (12 to 24 atoms): 188 to 580 s each on 16 vCPUs (AMD EPYC, Intel Xeon).", "PBEsol forces on displaced atoms in VASP, 16 runs (24 atoms): 578 to 1,108 s each on 16 vCPUs (AMD EPYC, Intel Xeon).", "r²SCAN+rVV10 relaxation in VASP, 4 runs (12 to 24 atoms): 706 to 1,216 s each on 16 vCPUs (AMD EPYC).", "PBEsol permittivity and Born charges by perturbation theory in VASP, 3 runs (24 atoms): 1,108 to 1,327 s each on 16 vCPUs (AMD EPYC, Intel Xeon).", "r²SCAN+rVV10 forces on displaced atoms in VASP, 13 runs (24 atoms): 511 to 1,370 s each on 16 vCPUs (AMD EPYC, Intel Xeon).", "r²SCAN+rVV10 relaxation under constant forces in VASP, 2 runs (24 atoms): 1,385 to 1,388 s each on 16 vCPUs (Intel Xeon).", "r²SCAN+rVV10 levels on a fine mesh in VASP (24 atoms): 418 s on 16 vCPUs (Intel Xeon).", "PBEsol relaxation under constant forces in VASP, 2 runs (24 atoms): 354 to 375 s each on 16 vCPUs (AMD EPYC, Intel Xeon).", "PBEsol levels on a fine mesh in VASP, 3 runs (24 atoms): 146 to 301 s each on 16 vCPUs (AMD EPYC, Intel Xeon).", "LDA relaxation in VASP, 3 runs (12 to 24 atoms): 269 to 656 s each on 16 vCPUs (AMD EPYC, Intel Xeon).", "LDA forces on displaced atoms in VASP, 6 runs (24 atoms): 231 to 623 s each on 16 vCPUs (AMD EPYC, Intel Xeon).", "LDA permittivity and Born charges by perturbation theory in VASP (24 atoms): 957 s on 16 vCPUs (AMD EPYC).", "LDA relaxation under constant forces in VASP, 2 runs (24 atoms): 198 to 203 s each on 16 vCPUs (AMD EPYC).", "LDA levels on a fine mesh in VASP (24 atoms): 333 s on 16 vCPUs (AMD EPYC).", "HSE06 single point in VASP, 2 runs (24 atoms): 583 to 675 s each on 32 vCPUs (AMD EPYC).", "dielectric-dependent hybrid single point in VASP (24 atoms): 668 s on 32 vCPUs (AMD EPYC)."]}